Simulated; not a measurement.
{"formula": "La2Zn4In3Al", "space_group": "P-4m2", "property": "Bader charges", "method": {"name": "r²SCAN, with Bader's analysis of the density", "program": "our DFT code", "known_error": "In our tests on over 100 crystals, our DFT code's and VASP's mean charges of an element differed by 0.01 e in the median, and by about 0.3 e at most, in perchlorates, where our DFT code's match a calculation with all the electrons."}, "notes": ["Sites are numbered by element in the order of the structure's list, and are given only where an element's atoms differ by 0.05 e or more.", "A Bader charge is not an oxidation state: in a salt it's usually smaller, and in an alloy it also counts how the atoms share the space.", "Our own script averages the atoms' charges, and gives any maximum of the density on a bond between two like atoms of a non-metal or metalloid to those atoms.", "Electrons between the atoms, as in an electride, count as an atom's unless the density has a maximum there."], "structure": {"cell": {"a": 4.442, "c": 11.213}, "sites": [["La", "2g", 0, 0.5, 0.2514], ["Zn", "1a", 0, 0, 0], ["Zn", "1b", 0.5, 0.5, 0], ["Zn", "2g", 0, 0.5, 0.6337], ["In", "1c", 0.5, 0.5, 0.5], ["In", "2g", 0, 0.5, 0.8657], ["Al", "1d", 0, 0, 0.5]], "relaxed_in": "r²SCAN", "starting_structure": "a calculated one from the Alexandria database"}, "values": {"mean_charges_e": {"La": 1.44, "Zn": -0.47, "In": -0.45, "Al": 0.35}, "charges_of_unlike_sites_e": {"Zn1": -0.23, "Zn2": -0.23, "Zn3": -0.72, "In1": -0.34, "In2": -0.5}, "mean_basin_volumes_Å3": {"La": 24.5, "Zn": 19.8, "In": 25.0, "Al": 18.1}}, "ground_state": {"method": "r²SCAN", "program": "our DFT code", "energy_above_hull_meV_per_atom": 44, "magnetic_order": "none"}, "run_times": {"this_property": ["Our DFT code, r²SCAN single point with Bader charges (10 atoms, 384 k-points): 38 s on 4 vCPUs (AMD EPYC)."]}}